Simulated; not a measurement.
{"formula": "Cr7TiO12", "space_group": "P1", "property": "band gap", "method": {"name": "HSE06, without phonons or spin–orbit coupling", "program": "dft", "known_error": "In our tests on 44 magnetic insulators of 3d metals, HSE06 missed the measured gap, mostly an edge of absorption, by 0.7 eV on average, and was usually too wide."}, "notes": ["Whether the gap is direct is left open, since the calculated cell is nearly 2 copies of a smaller one, whose bands it folds together.", "HSE06 can hold up moments and open a false gap in a compound that is really a metal, as many with one d electron or a mixed valence are.", "The remaining notes are on the crystal's structure and ground state.", "r²SCAN+U can choose the wrong magnetic order, or give one to a crystal that really has none."], "caution": "The crystal's structure or ground state is in some doubt; see the notes after the results.", "structure": {"cell": {"a": 4.989, "b": 5.392, "c": 7.365, "alpha": 96.07, "beta": 90.32, "gamma": 89.75}, "sites": [["Cr", "1a", 0, 0, 0], ["Cr", "1a", -0.0031, 0.0021, 0.5013], ["Cr", "1a", -0.0023, 0.3894, 0.8035], ["Cr", "1a", 0.4969, 0.8925, 0.3081], ["Cr", "1a", 0.4992, 0.8928, 0.8061], ["Cr", "1a", 0.4969, 0.5022, 0.5052], ["Cr", "1a", 0.4992, 0.5024, 0.9975], ["Ti", "1a", -0.0061, 0.3968, 0.2977], ["O", "1a", 0.1597, 0.3455, 0.0487], ["O", "1a", 0.1511, 0.0426, 0.7494], ["O", "1a", 0.1974, 0.7013, 0.4055], ["O", "1a", 0.3021, 0.1981, 0.4046], ["O", "1a", 0.3452, 0.5451, 0.7507], ["O", "1a", 0.3472, 0.8487, 0.0558], ["O", "1a", 0.652, 0.8481, 0.5572], ["O", "1a", 0.6459, 0.543, 0.2518], ["O", "1a", 0.6945, 0.1965, 0.9031], ["O", "1a", 0.8049, 0.6957, 0.903], ["O", "1a", 0.8412, 0.3464, 0.5589], ["O", "1a", 0.8473, 0.0327, 0.2482]], "relaxed_in": "r²SCAN+U (U = 1 eV on Cr and 1.4 eV on Ti)", "starting_structure": "a calculated one from the Materials Project"}, "values": {"band_gap_eV": 1.99, "gap_type": null, "least_direct_gap_eV": null, "sizes_of_the_largest_moments_within_atomic_spheres_μB": {"Cr": 2.45, "Ti": 0.64}}, "ground_state": {"method": "r²SCAN+U", "program": "dft", "energy_above_hull_meV_per_atom": 11, "band_gap_eV": 1.06, "magnetic_order": "ferrimagnetic"}, "notes_on_the_results": {"notes": ["The remaining notes are on the crystal's structure and ground state.", "The lowest calculated mixture of competing phases rests on the fitted energy of Cr, with which that metal's compounds are usually off by 0.1 eV for each of its atoms, and seldom by over 0.3. Alloys and other metal-rich compounds of Cr are left out in r²SCAN+U, and one of them might lower the mixture."]}, "run_times": {"this_property": ["HSE06 single point with band energies (20 atoms, 48 k-points, bands at 7 k-points, spin-polarised): 2.7 min on 16 vCPUs (AMD EPYC)."]}}